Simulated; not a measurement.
{"formula": "In2Si2O7", "space_group": "C2/m", "property": "shifts of the vibrations at Γ with pressure", "method": {"name": "harmonic modes at Γ, from force constants by perturbation theory in r²SCAN, in cells with 2% less and more volume, with the shape and atoms relaxed", "program": "The DFT code, with our own scripts for the modes and their slopes", "known_error": "In our tests on 14 insulators without moments, half of 62 measured slopes, all under 10 cm⁻¹ per GPa, were met within 0.4, and nine in ten within 1.1."}, "notes": ["A Grüneisen parameter is −d ln ν/d ln V, and a slope is that times the frequency over the bulk modulus, both at zero pressure and 0 K.", "In our tests, two codes' Grüneisen parameters differed by up to 0.15 for lines above 170 cm⁻¹, and mostly by up to 0.4 for those from 90 to 150, and none under 90 was compared. For a line near 90 cm⁻¹ that pressure softens fast, they were −5.9 and −4.4.", "Polar modes are taken at their transverse frequencies.", "The cell's angles change too, so the axes' changes needn't add up to the volume's.", "The remaining notes are on the crystal's structure and ground state.", "The gap in r²SCAN is typically 20 to 30% too narrow, by our tests."], "structure": {"cell": {"a": 6.65, "b": 8.634, "c": 4.711, "beta": 102.82}, "sites": [["In", "4g", 0, 0.3078, 0], ["Si", "4i", 0.2201, 0, 0.4101], ["O", "2c", 0, 0, 0.5], ["O", "4i", 0.3897, 0, 0.7171], ["O", "8j", 0.2349, 0.1558, 0.2186]], "relaxed_in": "r²SCAN", "starting_structure": "a measured one from the Crystallography Open Database"}, "values": {"highest_mode_slope_cm-1_per_GPa": 5.4, "highest_mode_gruneisen_parameter": 0.79, "least_gruneisen_parameter_of_modes_from_50_cm-1": -2.9, "modes": [{"frequency_cm-1": 110, "symmetry": "Bg", "allowed_in": "Raman", "gruneisen_parameter": 0.6, "slope_cm-1_per_GPa": 0.4, "kinetic_energy_and_motion": "In 96%"}, {"frequency_cm-1": 152, "symmetry": "Bu", "allowed_in": "infrared", "gruneisen_parameter": -2.9, "slope_cm-1_per_GPa": -2.6, "kinetic_energy_and_motion": "O 92%; bends Si₂O₇ groups"}, {"frequency_cm-1": 311, "symmetry": "Ag", "allowed_in": "Raman", "gruneisen_parameter": 1.01, "slope_cm-1_per_GPa": 1.9, "kinetic_energy_and_motion": "O 80%; turns Si₂O₇ groups"}, {"frequency_cm-1": 372, "symmetry": "Ag", "allowed_in": "Raman", "gruneisen_parameter": 0.21, "slope_cm-1_per_GPa": 0.5, "kinetic_energy_and_motion": "O 95%; bends Si₂O₇ groups"}, {"frequency_cm-1": 437, "symmetry": "Ag", "allowed_in": "Raman", "gruneisen_parameter": 1.59, "slope_cm-1_per_GPa": 4.1, "kinetic_energy_and_motion": "O 83%, Si 16%; bends Si₂O₇ groups"}, {"frequency_cm-1": 480, "symmetry": "Ag", "allowed_in": "Raman", "gruneisen_parameter": 0.4, "slope_cm-1_per_GPa": 1.1, "kinetic_energy_and_motion": "Si 49%, O 47%; bends Si₂O₇ groups"}, {"frequency_cm-1": 681, "symmetry": "Ag", "allowed_in": "Raman", "gruneisen_parameter": 0.54, "slope_cm-1_per_GPa": 2.2, "kinetic_energy_and_motion": "Si 60%, O 40%; stretches Si–O symmetrically"}, {"frequency_cm-1": 932, "symmetry": "Ag", "allowed_in": "Raman", "gruneisen_parameter": 0.95, "slope_cm-1_per_GPa": 5.3, "kinetic_energy_and_motion": "O 75%, Si 25%; stretches Si–O"}, {"frequency_cm-1": 960, "symmetry": "Ag", "allowed_in": "Raman", "gruneisen_parameter": 1.22, "slope_cm-1_per_GPa": 7.0, "kinetic_energy_and_motion": "O 68%, Si 32%; stretches Si–O"}, {"frequency_cm-1": 1153, "symmetry": "Bu", "allowed_in": "infrared", "gruneisen_parameter": 0.79, "slope_cm-1_per_GPa": 5.4, "kinetic_energy_and_motion": "O 86%; stretches Si–O antisymmetrically"}], "other_modes_as_cm-1_and_gruneisen_parameter": [[136, -0.7], [177, 0.23], [180, 1.33], [194, -0.43], [201, 2.69], [216, -1.03], [272, 0.6], [361, -0.12], [362, 1.84], [388, 1.58], [444, 1.98], [469, 0.25], [485, 0.79], [516, 1.07], [526, 0.86], [568, 1.21], [840, 1.04], [875, 1.14], [911, 1.33], [940, 1.14]], "bulk_modulus_GPa": 168, "percent_change_of_axes_for_1_percent_of_volume": {"a": 0.28, "b": 0.43, "c": 0.33}}, "ground_state": {"method": "r²SCAN", "program": "dft", "energy_above_hull_meV_per_atom": 0, "magnetic_order": "none"}, "notes_on_the_results": {"notes": ["A separate calculation of its harmonic spectrum, by frozen waves, found no imaginary mode at its own wavevectors."]}, "run_times": {"this_property": ["r²SCAN relaxation in a fixed cell, 7 runs (11 atoms, 288 k-points): from 9 s (3 steps) to 37 s (6 steps) on 16 vCPUs, summing to 2.1 min.", "r²SCAN DFPT Γ-point phonons with their ground state, 3 runs (11 atoms, 80 k-points): 97 s to 3.1 min each on 16 vCPUs, summing to 6.6 min.", "Together these used 2.3 vCPU-hours."]}}